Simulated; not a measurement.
{"formula": "Sr11Au4In9", "space_group": "Cmmm", "property": "Mössbauer parameters", "of": {"nucleus": "197Au"}, "method": {"name": "r²SCAN", "program": "dft", "known_error": "Those of linear gold(I) were 11 to 38% too small, and those of square-planar gold(III) up to 1.9 mm/s off, most of all where the measured one is near zero."}, "notes": ["Spin–orbit coupling is left out, which can move the gradients at and beside Au and In. In our tests it moved some heavy elements' by next to nothing, and Bi's in Bi₂Se₃ by over half.", "The line was fitted to shifts from −1.47 to +2.45 mm/s, so one outside that range may be further off."], "structure": {"cell": {"a": 15.728, "b": 23.675, "c": 3.944}, "sites": [["Sr", "2a", 0, 0, 0], ["Sr", "4g", 0.3094, 0, 0], ["Sr", "4i", 0, 0.1625, 0], ["Sr", "4i", 0, 0.3753, 0], ["Sr", "8p", 0.2366, 0.1741, 0], ["Au", "8q", 0.1566, 0.3967, 0.5], ["In", "2c", 0.5, 0, 0.5], ["In", "8q", 0.0978, 0.2692, 0.5], ["In", "8q", 0.151, 0.0677, 0.5]], "relaxed_in": "r²SCAN", "starting_structure": "a calculated one from the Alexandria database"}, "values": {"sites": {"Au": {"isomer_shift_mm_per_s": null, "quadrupole_splitting_mm_per_s": 4.28, "Vzz_1e21_V_per_m2": 38.4, "asymmetry": 0.56, "Vzz_axis": "along c"}}}, "ground_state": {"method": "r²SCAN", "program": "dft", "energy_above_hull_meV_per_atom": 33, "magnetic_order": "none"}, "notes_on_the_results": {"notes": ["The parameters are for atoms at rest. Velocities are for the γ ray of 77.3 keV. The splitting has the sign of eQVzz, for the ground level's tabulated quadrupole moment Q of +547 mb (Stone, IAEA, INDC(NDS)-0833, 2021).", "At Au the isomer shift comes out as +6.45 mm/s.", "By Löwdin's projections in the DFT code, Au's d orbitals hold 9.66 electrons, and dxy + dx²−y² − (dxz + dyz)/2 − dz² is 0.00, with z along the axis of Vzz. These counts move charge from anions to cations, so they compare only between sites with like neighbours, and to about 0.03 electron. A positive imbalance makes Vzz more positive, but uneven p orbitals, which aren't counted, often outweigh it.", "The isomer shift is against a source in Pt, from the density at the nucleus by a straight line that is fitted to the measured shifts of 12 sites. It misses those by nearly a fifth of their range, so the shift isn't given as a value."]}, "run_times": {"this_property": ["r²SCAN single point with electric field gradients (24 atoms, 264 k-points): 67 s on 16 vCPUs (Intel Xeon).", "r²SCAN single point with electric field gradients on a coarser k-mesh as a check (24 atoms, 168 k-points): 71 s on 4 vCPUs (Intel Xeon).", "r²SCAN single point (24 atoms, 168 k-points): 25 s on 16 vCPUs (AMD EPYC).", "Together these used 29 vCPU-minutes."]}}